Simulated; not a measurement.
{"formula": "Ba2ScO3F", "space_group": "I4mm", "property": "point defect", "of": {"defect": "Cr on Sc's site"}, "method": {"name": "DD-RSH-CAM supercell at one k-point, with the atoms held where r²SCAN left them after a search in PBEsol, and corrected for its size", "program": "VASP 6.6.1, with our DFT code for the band gap and the permittivities, and pydefect 0.10.1 for the correction", "known_error": "Only four levels of V to Ni in semiconductors were checked, which were 0.5 eV from measured ones on average and up to 1.2."}, "notes": ["Charges from +3 to −1 were calculated, in a supercell of 63 atoms whose images lie 11.1 Å apart. There, at one mean-value k-point, away from Γ, VASP relaxed 27 defect structures with PBEsol, and then, with r²SCAN, the best at each charge that the defect held. A relaxation stops, often at its first step in the second functional, once it is predicted to gain under 4 meV more in the first or 8 meV in the second, and that gain is counted. One that runs out of steps may have up to 50 meV left. The size correction (after Kumagai and Oba) uses a static permittivity of 12 to 21 by axis.", "Only the nearest neighbours are listed, so longer bonds may be left out.", "In our tests on nine oxides of Zn, Cd or main-group metals, DD-RSH-CAM's gap was always wider than the measured one, by 0.7 eV on average. So this gap may be too wide, and levels may lie nearer one edge or both than is given.", "The remaining notes are on the crystal's structure and ground state.", "The gap in r²SCAN is typically 20 to 30% too narrow, by our tests."], "caution": "Some of these results are doubtful; see the notes after them.", "values": {"host_band_gap_eV": 6.5, "stable_charges": [2, 1, 0, -1], "transition_levels": [{"charges": "+2/+1", "above_valence_band_eV": 1.01, "below_conduction_band_eV": 5.49}, {"charges": "+1/0", "above_valence_band_eV": 1.9, "below_conduction_band_eV": 4.6}, {"charges": "0/-1", "above_valence_band_eV": 4.99, "below_conduction_band_eV": 1.52}]}, "structure": {"cell": {"a": 4.148, "c": 13.523}, "sites": [["Ba", "2a", 0, 0, 0], ["Ba", "2a", 0, 0, 0.275], ["Sc", "2a", 0, 0, 0.6258], ["O", "2a", 0, 0, 0.4764], ["O", "4b", 0, 0.5, 0.1447], ["F", "2a", 0, 0, 0.8036]], "relaxed_in": "r²SCAN", "starting_structure": "a calculated one from the Materials Project"}, "ground_state": {"method": "r²SCAN", "program": "our DFT code", "energy_above_hull_meV_per_atom": 0, "magnetic_order": "none"}, "notes_on_the_results": {"notes": ["VASP then ran DD-RSH-CAM on five of the defect's structures and on the perfect cell, with the atoms held. Those are the states that were stable in r²SCAN or might become so, with any other spin that lay lowest in PBEsol but that neither of the two could hold, and the hybrid hasn't tested any other charge. The valence-band top is the perfect cell's highest level, moved by r²SCAN's step from its k-point to the true top, and the gap of 6.5 eV is DD-RSH-CAM's by our DFT code. DD-RSH-CAM's share of exact exchange falls from 100% at short range to 27% at long range, which is the inverse of the crystal's electronic permittivity, and is half way between at 0.3 Å.", "As the Fermi level rises through the gap, the defect's charge goes from +2 to +1, then 0, then −1. (+2/+1) lies 1.01 eV above the valence-band top and 5.49 eV below the conduction-band bottom. (+1/0) lies 1.90 eV above the valence-band top and 4.60 eV below the conduction-band bottom. (0/−1) lies 4.99 eV above the valence-band top and 1.52 eV below the conduction-band bottom.", "Counting from the valence-band top, the study from r²SCAN's energies, in HSE06's gap of 5.0 eV, has (+3/+2) at 0.84 eV; (+2/+1) at 1.49 eV; (+1/0) at 2.10 eV; (0/−1) at 4.42 eV. That puts (+3/+2) 4.20 eV, (+2/+1) 3.54 eV, (+1/0) 2.94 eV and (0/−1) 0.62 eV below HSE06's conduction-band bottom.", "At a charge of +2, with one unpaired electron and 74% of the atoms' spin on one Cr, it has 5 O at 1.67 to 1.87 Å, where Sc had 5 O at 2.02 to 2.09 Å and 1 F at 2.40 Å (of which 1 F is now 2.75 Å away), and lies 0.3 Å off the site. At a charge of +1, with two unpaired electrons and 90% of the atoms' spin on one Cr, it has 5 O at 1.77 to 1.99 Å and 1 F at 2.58 Å, where Sc had 5 O at 2.02 to 2.09 Å and 1 F at 2.40 Å. At a charge of 0, with three unpaired electrons and 99% of the atoms' spin on one Cr, it has 5 O at 1.94 to 2.01 Å and 1 F at 2.32 Å, where Sc had 5 O at 2.02 to 2.09 Å and 1 F at 2.40 Å. At a charge of −1, with four unpaired electrons and 97% of the atoms' spin on one Cr, it has 5 O at 2.05 to 2.30 Å and 1 F at 2.60 Å, where Sc had 5 O at 2.02 to 2.09 Å and 1 F at 2.40 Å.", "At a charge of +3, DD-RSH-CAM leaves a force of 2.0 eV/Å, net of any in the perfect cell, on an atom of a localised state that misses being stable by 0.04 eV, so that state might gain up to some tenths of an eV by relaxing.", "At a charge of +3 at least one starting structure didn't settle, or rearranged the whole cell, and is left out. Where Cr has a partly filled d or f shell, its levels are less sure, since its structures and spins come from semilocal functionals, and a hybrid too can misplace such a shell.", "Another form of this crystal is 4 meV per atom lower, so this one may be unstable to a distortion that this supercell can't hold."]}, "run_times": {"this_property": ["Our DFT code, r²SCAN DFPT permittivity and Born charges with their ground state (7 atoms, 72 k-points, further k-points of its own for the field's response): 20 s on 4 vCPUs (AMD EPYC).", "Our DFT code, RPA@r²SCAN dielectric matrix at one q-point with its ground state (7 atoms, 9 k-points, 1,044 empty bands, 150 eV screening cutoff): 22 s on 16 vCPUs (Intel Xeon).", "Our DFT code, DD-RSH-CAM single point (7 atoms, 75 k-points): 10 s on 16 vCPUs (AMD EPYC).", "Our DFT code, DD-RSH-CAM's screened stand-in single point with band energies (7 atoms, 75 k-points, bands at 2 k-points): 32 s on 16 vCPUs (Intel Xeon).", "Our DFT code, r²SCAN single point (7 atoms, 72 k-points): 5 s on 4 vCPUs (Intel Xeon).", "Our DFT code, HSE06 single point with band energies (7 atoms, 75 k-points, bands at 2 k-points): 17 s on 16 vCPUs (Intel Xeon).", "Our DFT code, r²SCAN single point with band energies (7 atoms, 147 k-points, bands at 4 k-points): 5 s on 4 vCPUs (Intel Xeon).", "Our DFT code, r²SCAN DFPT Γ-point phonons, permittivity and Born charges with their ground state (7 atoms, 72 k-points, further k-points of its own for the field's response): 31 s on 4 vCPUs (AMD EPYC).", "pydefect, finite-size charge corrections, 29 runs: 2 to 5 s each on 4 vCPUs (AMD EPYC), summing to 72 s.", "Its runs, timed or not, include those on the perfect crystal, and the semilocal search for the defect's structures."]}}